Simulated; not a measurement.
{"formula": "Sc4MgC2Sb", "space_group": "P-6m2", "property": "orbital make-up of the electronic states", "method": {"name": "r²SCAN, with Löwdin's projections of the states", "program": "our DFT code", "known_error": "In our tests on 61 crystals, our DFT code and VASP agreed within 0.05 eV on a centre and 1 point on a share nine times in ten, but another choice of orbitals often changes a share by 10 to 60% of itself, and typically moves a centre by 0.1 eV, or by 0.3 for an early metal's d and 0.7 for a metal's p."}, "notes": ["Our DFT code projects the states on free atoms' orbitals, made orthogonal by Löwdin's method, and our own script averages over energy, so counts and shares are approximate.", "A shell's centre is the mean energy of the middle 80% of its filled states, over all its element's atoms, and its marks are the means around their 10% and 90% points. Its count includes its share of the bonds, so a formally empty shell has one too.", "Energies are from the Fermi level, and states are counted down to −17 eV. A shell may have gaps between its marks, so its centre is a mean and needn't be a level. Weight in a distant band can pull a mark far out, and the centre too.", "Densities of states are of both spins, and are converged to about 5%, except beside narrow peaks and in dips. Those at the Fermi level are averaged over about 0.1 eV, so beside a steep edge they take in its tail.", "The rest of the states lies in shells that aren't named, such as most elements' outer s, or in no orbital, as between the atoms. Most metals' empty p shells aren't projected on, so their neighbours' counts and shares take in part of that weight.", "The d shell of Sc is wide enough to take in part of the neighbours' states, so its weight in the filled states and at the Fermi level can be too high.", "These states are calculated without spin–orbit coupling, which would split Sb 5p."], "caution": "The crystal's structure or ground state is in some doubt; see the notes after the results.", "structure": {"cell": {"a": 3.37, "c": 15.26}, "sites": [["Sc", "2g", 0, 0, 0.3431], ["Sc", "2h", "1/3", "2/3", 0.1847], ["Mg", "1a", 0, 0, 0], ["C", "2i", "2/3", "1/3", 0.2652], ["Sb", "1d", "1/3", "2/3", 0.5]], "relaxed_in": "r²SCAN", "starting_structure": "a calculated one from the Open Quantum Materials Database"}, "values": {"filled_shells": {"Sc 3d": {"electrons_per_atom": 1.8, "centre_eV": null, "lower_mark_eV": null, "upper_mark_eV": -0.4}, "C 2p": {"electrons_per_atom": 3.5, "centre_eV": -2.3, "lower_mark_eV": -3.6, "upper_mark_eV": -1.6}, "Sb 5s": {"electrons_per_atom": 1.7, "centre_eV": -9.71, "lower_mark_eV": -11.7, "upper_mark_eV": -5.6}, "Sb 5p": {"electrons_per_atom": 3.6, "centre_eV": -3.26, "lower_mark_eV": null, "upper_mark_eV": -1.1}}, "states_at_the_fermi_level_per_eV_per_atom": 0.32, "mean_states_per_eV_per_atom_in_ranges_from_the_fermi_level": {"−1.5 to 0 eV": 0.31, "−0.3 to 0 eV": 0.42, "0 to 0.3 eV": 0.31, "0 to 1.5 eV": 0.5}, "shares_at_the_fermi_level_percent": {"Sc 3d": 73, "Sb 5p": 11, "C 2p": 2, "the rest": 14}, "states_at_the_fermi_level_per_eV_per_atom_of_its_element": {"Sc 3d": 0.47, "C 2p": 0.024, "Sb 5s": 0.012, "Sb 5p": 0.27}}, "ground_state": {"method": "r²SCAN", "program": "our DFT code", "energy_above_hull_meV_per_atom": 63, "magnetic_order": "antiferromagnetic"}, "notes_on_the_results": {"notes": ["Part of Sc 3d lies far down, among the s bands, which pull its lower mark down to −7.1 eV, and can pull its centre too, which comes out at −2.22 eV, so neither is given as a value.", "Part of Sb 5p lies far down, among the s bands, which pull its lower mark down to −6.2 eV, so that isn't given as a value.", "Within 1.5 eV of the Fermi level the density of states, per eV and atom and averaged over about 0.1 eV, is highest (0.77) at +0.75 eV. It stays above half of that from +0.33 to +1.13 eV. Within 1.5 eV of the Fermi level it is lowest (0.20) at −1.20 eV.", "The remaining notes are on the crystal's structure and ground state.", "Only some starts reach its moments, and DFT often gives such a metal moments that the real one lacks, so this one's may not be real."]}, "run_times": {"this_property": ["Our DFT code, r²SCAN single point with density of states (8 atoms, 432 k-points, 2,420-point k-mesh for the density of states, spin-polarised): 31 s on 16 vCPUs (AMD EPYC)."]}}